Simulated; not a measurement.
{"property": "formation energy and charge levels of a defect in a 2D semiconductor or insulator", "host": "monolayer GaS (GaSe type)", "formula": "GaS", "defect": "an adatom of Sc", "symbol": "Sc_ad", "series": ["Adatoms on monolayer GaS, with what is put in changing", "Monolayers with Sc as an adatom, with the host changing"], "method": "Plane-wave PAW DFT in our DFT code, on a free-standing monolayer that repeats only in its plane, with no symmetry and no vibrations. r²SCAN+rVV10 made 110 rough relaxations in a cell of 48 sites at one k-point, from different sites, remade bonds, random moves and net spins, and from the lowest neutral shapes among 120 relaxations in a learned potential. The search had no starts from the learned potential PET-MAD. In 3,051 other cases its starts gave a neutral form over 0.1 eV (4% of a typical gap) below the other first starts' in 1.0%, and such a form of another defect in 2.4%. That test covered only neutral states. r²SCAN+rVV10 relaxed the lowest few at each charge in the main cell of 144 sites at Γ, and HSE06, which has no dispersion here, relaxed the lowest few of those, and each charge's shape at the next. r²SCAN+rVV10 also tried HSE06's lowest. rev-vdW-DF2 relaxed only r²SCAN+rVV10's lowest, or failing that HSE06's. Each of these three functionals has its own lattice, which is held. Forces were brought under 0.025 eV/Å. The charges from −2 to +2 were tried. The screened hybrid is a single point on HSE06's structure. It is r²SCAN with a share of exact exchange that follows the sheet's calculated screening, from 15% at short range to 100% at long range. Spin–orbit coupling is only in the values that name it, which are single points with any moment along the normal. Each listed charge's lowest state in the main cell was tested by our DFT code's search for lower electronic states. A charged cell is corrected to a lone defect by our own form of the dielectric-slab correction (after Komsa and others, Phys. Rev. X 4, 031044), with r²SCAN+rVV10's static polarisabilities and the far atoms' potentials.", "lab_check_and_known_error": "This kind missed its lab check for levels, sites and ionisation energies, and passed it for the type of doping. The levels were measured by tunnelling in Mo and W dichalcogenides on substrates, while these sheets are free, and are themselves uncertain by 0.1 to 0.35 eV. With spin–orbit shifts added, HSE06's one-electron levels missed 21 measured depths by 0.30 eV on average (14% of the gap, against a mark of 10%), mostly by being shallower, and ordered 87% of clearly different pairs rightly. Its charge transition levels missed 12 by 0.29 eV (15%), the screened hybrid's by 0.27 (14%), and both ordered only 55% rightly. HSE06 had the measured type of doping in 24 of 26 cases, and the site, shape or spin in 10 of 14, some of them measured on thicker crystals, and two hosts' ionisation energies missed by 3% on average. Before doubtful measurements were set aside those were 25 of 29, 10 of 15 and, for three hosts, 6%. No formation energy was checked against a measurement. In r²SCAN+rVV10, and mostly in Mo and W dichalcogenides, a cell about twice as large moved formation energies and levels by 0.02 eV on average (under 1% of the mean energy or gap), though a shallow carrier's can move by 0.2. In that functional VASP repeated 49 formation energies to 0.02 eV on average (0.7% of their mean size), and 99 levels to under 0.01 eV (0.3% of the gap). In 59 cases from across this kind, a search with three times the starts found an HSE06 state that was over 0.1 eV lower (4% of a typical gap) at 10 of 195 charges, by up to 0.85 eV, though at none in a Mo or W dichalcogenide.", "definitions": "A defect counts as named while its guests stay near their sites and no other atom leaves its own by most of a bond. Other defects of the same atoms, such as swaps, weren't searched in full. Charge transition levels are thermodynamic, between the lowest shapes and spins found at each charge, and include the weakly screened energy of charging a sheet in vacuum. Of the band gaps, only the screened hybrid's and G₀W₀'s have that energy too, so a level just beyond another method's edge (a negative depth) can be inside a free sheet's gap. The screened hybrid's depths can be a few tenths of an eV too large, as its gap is mostly wider than G₀W₀'s and lacks spin–orbit coupling. A substrate or a dielectric would narrow the gap, and make donors and acceptors shallower. A carrier spreads over the cell if its mean weight on the outer half of the atoms is over 60% of that on all. A charge that is only such a carrier isn't counted, and a method that doesn't hold a charge has no value for its levels. A defect that is positive at mid-gap acts as a donor, and one that is negative as an acceptor, while a neutral one may still be a deep trap. There two charges are given where a level lies within 0.1 eV, and a neutral defect's spread carrier counts as given up. The screening length is 2π times the in-plane polarisability. One-electron levels are Kohn–Sham eigenvalues above that method's valence band, aligned by the far atoms with no charge correction. They're among the ten bands on either side of the last filled one, less those that spread over the cell. Without spin or spin–orbit coupling each holds two electrons. HSE06's solid reservoirs have r²SCAN+rVV10's cells, which are scaled to its own minimum unless they hold layers, chains or molecules. In a limit that is rich in one of the host's elements, the monolayer sets the other's, and no further compound is considered. A method in which the monolayer is unstable against its elements has no such limits. Heights count from the bent sheet, and nearest atoms are in Å from the defect's middle, with z along the normal. Moments are Hirshfeld's. A small v is a vacancy.", "notes": ["Sc_ad(-2) fits the model of its charge poorly, so its correction is less sure.", "The charge +3 wasn't tried, and may be stable too."], "host_values": {"lattice_constants_Å": {"HSE06": [3.598], "r²SCAN+rVV10": [3.577], "rev-vdW-DF2": [3.61]}, "bonds_in_HSE06_Å": {"Ga–S": [2.33], "Ga–Ga": [2.46]}, "band_gap_eV": {"HSE06": 3.24, "screened hybrid": 4.29, "r²SCAN+rVV10": 2.81, "rev-vdW-DF2": 2.43, "r²SCAN+rVV10 with spin–orbit coupling": 2.8, "G₀W₀ from r²SCAN, on HSE06's structure": 4.25}, "valence_band_from_the_vacuum_eV": {"HSE06": -6.78, "screened hybrid": -7.34, "r²SCAN+rVV10": -6.49, "rev-vdW-DF2": -6.45, "r²SCAN+rVV10 with spin–orbit coupling": -6.49}, "static_screening_length_in_r²SCAN+rVV10_Å": 32.8, "carriers_trapped_by_the_perfect_sheet": {"about": "In the same cells and methods, the sheet with no defect was searched for a pair of holes or of electrons that traps itself, from joined atoms and broken bonds, and in HSE06 for a single carrier, from a few distortions. A positive depth means that they are lower trapped than in the band, and a negative one that the state is metastable. No barrier to trapping was calculated, and none of this was checked against a measurement.", "states": [{"carriers": "two electrons", "structure_in_HSE06": "Of the host's atoms, these have drawn together: Ga–Ga from 4.36 to 2.71 Å. Of the host's atoms, these have drawn apart: Ga–S from 2.33 to 3.26 Å and Ga–S from 2.33 to 3.27 Å.", "transition": "(0/-2)", "below_the_conduction_band_eV": {"HSE06": -0.64, "screened hybrid": -0.13, "r²SCAN+rVV10": -0.77}}, {"carriers": "a hole", "structure_in_HSE06": "No bond is made or broken. The largest moment is 0.12 μB, on Ga.", "transition": "(+1/0)", "above_the_valence_band_eV": {"HSE06": -0.27, "screened hybrid": 0.25}}, {"carriers": "two holes", "structure_in_HSE06": "Of the host's atoms, these have drawn apart: Ga–Ga from 2.46 to 4.32 Å.", "transition": "(+2/0)", "above_the_valence_band_eV": {"HSE06": -0.43, "screened hybrid": 0.01, "r²SCAN+rVV10": -0.83}}]}, "formation_energy_eV_per_formula_unit": {"HSE06": -1.55, "r²SCAN+rVV10": -1.46, "rev-vdW-DF2": -1.28}}, "formation_energy_when_neutral_eV": {"from hcp Sc": {"HSE06": 1.48, "r²SCAN+rVV10": 1.54, "rev-vdW-DF2": 1.3}}, "energy_released_as_the_free_neutral_atom_joins_the_sheet_eV": {"HSE06": 2.06, "r²SCAN+rVV10": 2.62, "rev-vdW-DF2": 2.81}, "charge_with_the_Fermi_level_at_mid_gap": {"HSE06": "+1", "screened hybrid": "+1", "r²SCAN+rVV10": "+1 or 0", "rev-vdW-DF2": "+1"}, "charges_stable_within_the_gap": {"HSE06": [2, 1, 0, -1], "screened hybrid": [2, 1, 0, -1, -2]}, "charge_transition_levels": [{"transition": "(+2/+1)", "from_the_vacuum_eV": {"HSE06": -6.14, "screened hybrid": -6.16, "r²SCAN+rVV10": -6.26, "rev-vdW-DF2": -6.67, "r²SCAN+rVV10 with spin–orbit coupling": -6.26}, "above_the_valence_band_eV": {"HSE06": 0.64, "screened hybrid": 1.18, "r²SCAN+rVV10": 0.23, "rev-vdW-DF2": -0.23, "r²SCAN+rVV10 with spin–orbit coupling": 0.23}, "below_the_conduction_band_eV": {"HSE06": 2.6, "screened hybrid": 3.12, "r²SCAN+rVV10": 2.57, "rev-vdW-DF2": 2.66, "r²SCAN+rVV10 with spin–orbit coupling": 2.57}}, {"transition": "(+1/0)", "from_the_vacuum_eV": {"HSE06": -4.97, "screened hybrid": -5.04, "r²SCAN+rVV10": -5.02, "rev-vdW-DF2": -5.09, "r²SCAN+rVV10 with spin–orbit coupling": -5.02}, "above_the_valence_band_eV": {"HSE06": 1.8, "screened hybrid": 2.3, "r²SCAN+rVV10": 1.48, "rev-vdW-DF2": 1.36, "r²SCAN+rVV10 with spin–orbit coupling": 1.47}, "below_the_conduction_band_eV": {"HSE06": 1.43, "screened hybrid": 2.0, "r²SCAN+rVV10": 1.33, "rev-vdW-DF2": 1.07, "r²SCAN+rVV10 with spin–orbit coupling": 1.33}}, {"transition": "(0/-1)", "caution": "Some of these results are doubtful; see the notes after them.", "from_the_vacuum_eV": {"HSE06": -4.19, "screened hybrid": -4.22, "r²SCAN+rVV10": -4.21, "rev-vdW-DF2": -4.4, "r²SCAN+rVV10 with spin–orbit coupling": -4.21}, "above_the_valence_band_eV": {"HSE06": 2.59, "screened hybrid": 3.11, "r²SCAN+rVV10": 2.29, "rev-vdW-DF2": 2.05, "r²SCAN+rVV10 with spin–orbit coupling": 2.29}, "below_the_conduction_band_eV": {"HSE06": 0.65, "screened hybrid": 1.18, "r²SCAN+rVV10": 0.52, "rev-vdW-DF2": 0.38, "r²SCAN+rVV10 with spin–orbit coupling": 0.52}, "notes_on_the_results": {"caution": ["At the charge -1 the same atoms were 1.4 eV lower as another defect, in r²SCAN+rVV10's rough search, which isn't counted."]}}, {"transition": "(-1/-2)", "caution": "Some of these results are doubtful; see the notes after them.", "from_the_vacuum_eV": {"HSE06": -3.23, "screened hybrid": -3.26, "r²SCAN+rVV10": -3.28, "rev-vdW-DF2": -3.39, "r²SCAN+rVV10 with spin–orbit coupling": -3.29}, "above_the_valence_band_eV": {"HSE06": 3.54, "screened hybrid": 4.07, "r²SCAN+rVV10": 3.21, "rev-vdW-DF2": 3.06, "r²SCAN+rVV10 with spin–orbit coupling": 3.21}, "below_the_conduction_band_eV": {"HSE06": -0.31, "screened hybrid": 0.22, "r²SCAN+rVV10": -0.4, "rev-vdW-DF2": -0.63, "r²SCAN+rVV10 with spin–orbit coupling": -0.4}, "notes_on_the_results": {"caution": ["At the charge -1 the same atoms were 1.4 eV lower as another defect, in r²SCAN+rVV10's rough search, which isn't counted. At the charge -2 the same atoms were 1.0 eV lower as another defect, in r²SCAN+rVV10's rough search, which isn't counted."]}}], "agreement_of_the_methods": "HSE06, r²SCAN+rVV10 and rev-vdW-DF2 agree on the sign of the formation energy from the elements, and span 0.24 eV, or 16% of the largest. HSE06, screened hybrid, r²SCAN+rVV10 and rev-vdW-DF2 agree on its charge at mid-gap, though a level lies close to there. From the vacuum, the 4 functionals' (+2/+1) levels span 0.53 eV, or 16% of HSE06's gap. From the vacuum, the 4 functionals' (+1/0) levels span 0.12 eV, or 4% of HSE06's gap. From the vacuum, the 4 functionals' (0/-1) levels span 0.21 eV, or 6% of HSE06's gap. From the vacuum, the 4 functionals' (-1/-2) levels span 0.16 eV, or 5% of HSE06's gap.", "states": [{"charge": 2, "method": "HSE06", "net_spin_μB": 1, "structure": "One Sc lies 1.51 Å beyond the sheet's outer plane of atoms, in a hollow, with 3 S at 2.55 Å and 3 Ga at 3.43 Å.", "largest_moments_μB": ["Sc 0.90"], "Bader_charges_e": ["Sc +1.52"], "one_electron_levels_in_the_gap_eV": {"HSE06": ["0.58: up, filled, 80% on Sc, 13% on S, 7% on Ga", "2.85 (×2): up, empty, 56% on Sc, 24% on S, 20% on Ga", "2.96: up, empty, 37% on Ga, 35% on Sc, 28% on S", "2.99 (×2): up, empty, 50% on Ga, 30% on S, 20% on Sc", "3.17 (×2): up, empty, 44% on Sc, 30% on Ga, 25% on S", "2.96 (×2): down, empty, 56% on Ga, 37% on S, 8% on Sc", "3.03: down, empty, 57% on Ga, 34% on S, 9% on Sc", "3.15: down, empty, 56% on Ga, 37% on S, 7% on Sc", "3.18 (×2): down, empty, 43% on Sc, 31% on Ga, 26% on S"], "r²SCAN+rVV10 with spin–orbit coupling": ["1.07: filled", "1.94 (×2): empty", "2.37 (×3): empty", "2.40: empty", "2.54 (×2): empty", "2.59 (×4): empty", "2.66 (×2): empty", "2.70: empty", "2.77 (×2): empty"]}, "charge_correction_eV": 3.48, "nearest_atoms": ["Sc 0.00 0.00 3.72", "S 0.00 -2.04 2.19", "S 1.77 1.03 2.19", "S -1.77 1.03 2.19", "Ga 1.88 -1.08 1.07", "Ga -1.88 -1.08 1.07", "Ga 0.00 2.18 1.06"], "next_states_found": [{"higher_by_eV": {"HSE06": 0.2}, "net_spin_μB": 1, "structure": "One Sc lies 1.62 Å beyond the sheet's outer plane of atoms, in line with a site of Ga along the normal, with 3 S at 2.56 and 2.58 (×2) Å and 1 Ga at 2.95 Å."}]}, {"charge": 1, "method": "HSE06", "net_spin_μB": 0, "structure": "One Sc lies 1.03 Å beyond the sheet's outer plane of atoms, in line with a site of Ga along the normal, with 3 S at 2.42 and 2.50 (×2) Å and 1 Ga at 2.50 Å. Of the host's atoms, these have drawn apart: Ga–S from 2.33 to 3.38 Å. The sheet bends by 0.1 Å across the cell.", "Bader_charges_e": ["Sc +1.63"], "one_electron_levels_in_the_gap_eV": {"HSE06": ["0.60: filled, 40% on Ga, 31% on S, 29% on Sc", "2.74: empty, 41% on Sc, 30% on Ga, 30% on S", "2.92: empty, 53% on Ga, 34% on S, 13% on Sc", "2.99: empty, 50% on Ga, 29% on S, 22% on Sc", "3.13: empty, 55% on Ga, 36% on S, 8% on Sc", "3.21: empty, 48% on Ga, 33% on S, 19% on Sc"], "r²SCAN+rVV10 with spin–orbit coupling": ["0.61 (×2): filled", "2.11 (×2): empty", "2.38 (×2): empty", "2.52 (×2): empty", "2.64 (×4): empty", "2.75 (×2): empty"]}, "charge_correction_eV": 0.9, "nearest_atoms": ["Sc 0.00 0.00 3.25", "S 0.02 2.41 2.95", "S -1.82 -1.40 2.26", "S 1.82 -1.39 2.25", "Ga 0.00 -0.17 0.76"], "next_states_found": [{"higher_by_eV": {"HSE06": 0.1}, "net_spin_μB": 0, "structure": "One Sc lies 0.90 Å beyond the sheet's outer plane of atoms, in a hollow, with 3 S at 2.40, 2.42 and 2.54 Å and 3 Ga at 2.59, 3.12 and 3.18 Å. Of the host's atoms, these have drawn apart: Ga–S from 2.33 to 2.90 Å and Ga–S from 2.33 to 3.15 Å."}, {"higher_by_eV": {"HSE06": 0.73}, "net_spin_μB": 2, "structure": "One Sc lies 1.80 Å beyond the sheet's outer plane of atoms, with 3 S at 2.64 (×2) and 3.02 Å and 1 Ga at 3.38 Å."}]}, {"charge": 0, "method": "HSE06", "net_spin_μB": 1, "structure": "One Ga lies 0.65 Å inwards and 0.73 Å sideways from a site of Ga, with 1 Ga at 2.38 Å and 1 Sc at 2.54 Å. From it, that site's other neighbours are 3 S at 2.80, 3.37 and 3.66 Å. One Sc lies 1.81 Å outwards and 0.22 Å sideways from a site of Ga, with 3 S at 2.45 and 2.49 (×2) Å and 1 Ga at 2.54 Å.", "largest_moments_μB": ["Ga 0.29", "Sc 0.23", "Ga 0.06", "Ga 0.05"], "Bader_charges_e": ["Ga -0.10", "Sc +1.63"], "one_electron_levels_in_the_gap_eV": {"HSE06": ["0.74: up, filled, 44% on Ga, 31% on S, 26% on Sc", "1.64: up, filled, 58% on Ga, 27% on S, 14% on Sc", "3.04: up, empty, 48% on Ga, 33% on S, 19% on Sc", "0.96: down, filled, 47% on Ga, 33% on S, 20% on Sc", "2.64: down, empty, 60% on Ga, 26% on S, 14% on Sc", "3.14: down, empty, 50% on Ga, 35% on S, 15% on Sc"], "r²SCAN+rVV10 with spin–orbit coupling": ["0.04: filled", "0.70: filled", "0.88: filled", "1.45: filled", "2.15: empty", "2.50: empty", "2.60: empty", "2.73: empty"]}, "nearest_atoms": ["Ga -0.30 0.10 0.55", "Sc 0.30 -0.10 3.01", "Ga 0.22 -0.43 -1.70", "S 0.38 2.35 2.96", "S 2.30 -1.48 2.58", "S -1.65 -1.52 2.40", "Ga -1.36 2.70 1.38", "Ga -3.30 -0.33 1.21", "Ga -1.39 2.75 -1.13", "Ga -3.24 -0.38 -1.28", "S 0.33 1.83 -2.42", "Ga 2.10 -3.40 1.25", "Ga 3.87 -0.34 1.30"], "next_states_found": [{"higher_by_eV": {"HSE06": 0.1}, "net_spin_μB": 1, "structure": "One S lies 1.48 Å outwards and 0.83 Å sideways from a site of S, with 1 Ga at 2.30 Å and 1 Sc at 2.32 Å. From it, that site's other neighbours are 2 Ga at 3.69 Å. One Sc lies 0.90 Å outwards and 1.38 Å sideways from a site of S, with 3 S at 2.32 and 2.65 (×2) Å and 3 Ga at 2.72 (×2) and 3.49 Å. The sheet bends by 0.2 Å across the cell."}, {"higher_by_eV": {"HSE06": 0.26}, "net_spin_μB": 1, "structure": "One S lies 0.74 Å outwards and 0.78 Å sideways from a site of S, with 2 Ga at 2.34 Å and 1 Sc at 2.46 Å. From it, that site's other neighbours are 1 Ga at 3.53 Å. One Sc lies 1.08 Å beyond the sheet's outer plane of atoms, with 3 S at 2.46 and 2.58 (×2) Å and 1 Ga at 2.54 Å. The sheet bends by 0.2 Å across the cell."}]}, {"charge": -1, "method": "HSE06", "net_spin_μB": 0, "structure": "One Sc lies 0.72 Å beyond the sheet's outer plane of atoms, in line with a site of Ga along the normal, with 3 S at 2.46, 2.49 and 2.53 Å and 2 Ga at 2.47 and 3.18 Å. Of the host's atoms, these have drawn together: Ga–Ga from 3.60 to 2.55 Å. Of the host's atoms, these have drawn apart: Ga–S from 2.33 to 3.26 Å, Ga–S from 2.33 to 3.55 Å and Ga–S from 2.33 to 3.64 Å. The sheet bends by 0.2 Å across the cell.", "Bader_charges_e": ["Sc +1.60"], "one_electron_levels_in_the_gap_eV": {"HSE06": ["0.20: filled, 63% on S, 37% on Ga", "0.83: filled, 47% on Ga, 35% on S, 17% on Sc", "1.62: filled, 56% on Ga, 27% on S, 17% on Sc", "3.20: empty, 57% on Ga, 37% on S, 6% on Sc"], "r²SCAN+rVV10 with spin–orbit coupling": ["0.07 (×2): filled", "0.20 (×2): filled", "0.82 (×2): filled", "1.54 (×2): filled", "2.75 (×2): empty"]}, "charge_correction_eV": 0.69, "nearest_atoms": ["Sc 0.00 0.00 2.97", "S -0.04 2.46 2.98", "Ga -0.44 -0.09 0.54", "S 2.04 -1.43 2.84", "S -2.01 -1.37 2.26", "Ga -1.59 2.09 1.18"]}, {"charge": -2, "method": "HSE06", "net_spin_μB": 1, "structure": "One Ga lies 0.15 Å inwards and 1.12 Å sideways from a site of Ga, with 2 S at 2.37 and 2.39 Å, 2 Ga at 2.47 and 2.63 Å and 1 Sc at 3.01 Å. From it, that site's other neighbours are 1 S at 3.45 Å. One Sc lies 0.58 Å beyond the sheet's outer plane of atoms, in line with a site of Ga along the normal, with 3 S at 2.49 and 2.51 (×2) Å and 3 Ga at 2.49, 3.01 and 3.13 Å. Of the host's atoms, these have drawn together: Ga–Ga from 3.60 to 2.59 Å. Of the host's atoms, these have drawn apart: Ga–S from 2.33 to 3.20 Å, Ga–S from 2.33 to 3.51 Å, Ga–S from 2.33 to 3.54 Å and Ga–S from 2.33 to 3.67 Å.", "largest_moments_μB": ["Ga 0.28", "Sc 0.25"], "Bader_charges_e": ["Ga +0.56", "Sc +1.65"], "one_electron_levels_in_the_gap_eV": {"HSE06": ["0.07: up, filled, 64% on S, 36% on Ga", "0.18: up, filled, 65% on S, 35% on Ga", "0.62: up, filled, 49% on Ga, 36% on S, 16% on Sc", "1.16: up, filled, 57% on Ga, 35% on S, 8% on Sc", "1.72: up, filled, 55% on Ga, 26% on S, 19% on Sc", "0.08: down, filled, 64% on S, 36% on Ga", "0.19: down, filled, 65% on S, 35% on Ga", "0.78: down, filled, 50% on Ga, 37% on S, 13% on Sc", "1.24: down, filled, 58% on Ga, 34% on S, 8% on Sc", "2.77: down, empty, 59% on Ga, 26% on S, 15% on Sc"], "r²SCAN+rVV10 with spin–orbit coupling": ["0.08 (×2): filled", "0.22 (×2): filled", "0.63: filled", "0.75: filled", "1.08: filled", "1.14: filled", "1.58: filled", "2.30: empty"]}, "charge_correction_eV": 2.97, "nearest_atoms": ["Ga -0.31 0.34 1.05", "Sc 1.00 -1.74 2.79", "S -2.40 0.27 2.22", "S 1.17 0.74 2.85", "S -0.70 3.51 2.37", "Ga -0.54 1.31 -1.22", "Ga 0.86 -1.89 0.30", "S -1.16 -3.00 2.95", "S 3.24 -2.90 2.71", "Ga -0.18 -4.12 1.13", "Ga -2.49 -1.89 1.38", "Ga 2.80 1.36 1.32", "Ga -4.21 1.38 1.26", "Ga 1.02 4.49 1.34", "Ga -2.40 4.50 1.33"]}], "lowest_neutral_shapes_of_the_search": [{"method": "r²SCAN+rVV10, roughly, in the small cell", "above_the_lowest_eV": 0.0, "net_spin_μB": 1, "structure": "One S lies 1.51 Å outwards and 0.85 Å sideways from a site of S, with 1 Ga at 2.31 Å and 1 Sc at 2.32 Å. From it, that site's other neighbours are 2 Ga at 3.69 and 3.72 Å. One Sc lies 0.90 Å outwards and 1.36 Å sideways from a site of S, with 3 S at 2.32 and 2.64 (×2) Å and 4 Ga at 2.71 (×2) and 3.48 (×2) Å."}, {"method": "r²SCAN+rVV10, roughly, in the small cell", "above_the_lowest_eV": 0.05, "net_spin_μB": 1, "structure": "One Ga lies 0.43 Å inwards and 0.89 Å sideways from a site of Ga, with 2 Ga at 2.39 and 2.56 Å, 1 Sc at 2.61 Å and 1 S at 2.65 Å. From it, that site's other neighbours are 1 S at 3.54 Å. One S lies 1.35 Å outwards and 0.75 Å sideways from a site of S, with 1 Ga at 2.31 Å and 1 Sc at 2.34 Å. From it, that site's other neighbours are 1 Ga at 3.57 Å. One Sc lies 0.99 Å beyond the sheet's outer plane of atoms, in a hollow, with 3 S at 2.34, 2.47 and 2.55 Å and 2 Ga at 2.61 and 3.50 Å. Those two sites are 2.33 Å apart."}, {"method": "r²SCAN+rVV10, roughly, in the small cell", "above_the_lowest_eV": 0.06, "net_spin_μB": 1, "structure": "One S lies 0.76 Å outwards and 0.65 Å sideways from a site of S, with 2 Ga at 2.34 and 2.43 Å and 1 Sc at 2.43 Å. From it, that site's other neighbours are 1 Ga at 3.42 Å. One Sc lies 0.79 Å beyond the sheet's outer plane of atoms, in line with a site of Ga along the normal, with 3 S at 2.43, 2.47 and 2.50 Å and 2 Ga at 2.53 and 3.48 Å. Of the host's atoms, these have drawn together: Ga–Ga from 3.58 to 2.73 Å. Of the host's atoms, these have drawn apart: Ga–S from 2.33 to 3.59 Å."}, {"method": "r²SCAN+rVV10, roughly, in the small cell", "above_the_lowest_eV": 0.35, "net_spin_μB": 1, "structure": "One S lies 0.75 Å outwards and 0.77 Å sideways from a site of S, with 2 Ga at 2.34 Å and 1 Sc at 2.44 Å. From it, that site's other neighbours are 1 Ga at 3.48 Å. One Sc lies 1.09 Å beyond the sheet's outer plane of atoms, in a hollow, with 3 S at 2.44 and 2.54 (×2) Å and 1 Ga at 2.54 Å."}], "run_times": ["r²SCAN+rVV10 single point in our DFT code (48 atoms): 14 s on 4 vCPUs (AMD EPYC).", "r²SCAN+rVV10 rough relaxations of the search, up to eight in turn, in our DFT code, 20 runs (49 atoms): 242 to 8,897 s each on 4 vCPUs (AMD EPYC 9755).", "relaxations with a learned potential, and not DFT (49 atoms): 5 s on one shared H100.", "r²SCAN+rVV10 single point in our DFT code, 7 runs (144 to 145 atoms): 38 to 404 s each on 16 vCPUs (AMD EPYC, AMD EPYC 9755, Intel Xeon 6975P-C).", "r²SCAN+rVV10 relaxation in our DFT code, 12 runs (145 atoms): 144 to 682 s each on 16 vCPUs (AMD EPYC 9755, Intel Xeon 6975P-C).", "HSE06 single point in our DFT code (144 atoms): 14 s on one H200.", "HSE06 relaxation in our DFT code, 18 runs (145 atoms): 13 to 56 s each on one H100.", "HSE06 search for a lower electronic state in our DFT code, 7 runs (145 atoms): 33 to 74 s each on one H100.", "r²SCAN+rVV10 search for a lower electronic state in our DFT code, 6 runs (145 atoms): 428 to 708 s each on 16 vCPUs (AMD EPYC 9755, Intel Xeon 6975P-C).", "screened hybrid single point in our DFT code (144 atoms): 35 s on one H200.", "screened hybrid single point with a search for a lower electronic state in our DFT code, 5 runs (145 atoms): 50 to 197 s each on one H100.", "rev-vdW-DF2 single point in our DFT code (144 atoms): 43 s on 16 vCPUs (AMD EPYC).", "rev-vdW-DF2 relaxation with a search for a lower electronic state in our DFT code, 5 runs (145 atoms): 115 to 414 s each on 16 vCPUs (AMD EPYC 9755, Intel Xeon 6975P-C).", "r²SCAN+rVV10 spin–orbit single point in our DFT code (144 atoms): 12 s on one H200.", "r²SCAN+rVV10 spin–orbit single point with a search for a lower electronic state in our DFT code, 5 runs (145 atoms): 18 to 61 s each on one H100."]}